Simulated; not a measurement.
{"formula": "ZnTe", "space_group": "F-43m", "property": "dielectric response", "method": {"name": "r²SCAN perturbation theory for the field, and r²SCAN+rVV10 finite displacements for the vibrations, at 0 K", "program": "dft", "known_error": "In our tests against measurements, in r²SCAN, electronic permittivities of main-group and closed-shell compounds were typically 4% too high (65 crystals), and static ones under 20 were 4% off (85, mostly measured at room temperature)."}, "notes": ["The indices and the reflectance, at normal incidence, hold well below the gap and above the vibrations, and the polarisability is by Clausius and Mossotti's relation.", "The listed frequencies are harmonic, at Γ and transverse, with each degenerate set given once. Stability away from Γ wasn't calculated.", "The static permittivity is for a cell that keeps its shape, so it leaves out any part from a piezoelectric strain.", "The values leave out spin–orbit coupling.", "The remaining notes are on the crystal's structure and ground state.", "The gap in r²SCAN+rVV10 is typically 20 to 30% too narrow, by our tests.", "With spin–orbit coupling a gap in r²SCAN+rVV10 is usually too narrow, so it needn't be nearer the real one than the gap without."], "values": {"static_permittivity": 10.3, "electronic_permittivity": 7.83, "ionic_permittivity": 2.48, "refractive_index": 2.8, "principal_refractive_indices": [2.798, 2.798, 2.798], "birefringence": 0.0, "reflectance_below_the_gap": 0.224, "electronic_polarisability_Å3_per_formula_unit": 9.33, "static_permittivity_tensor": [[10.3, 0, 0], [0, 10.3, 0], [0, 0, 10.3]], "electronic_permittivity_tensor": [[7.83, 0, 0], [0, 7.83, 0], [0, 0, 7.83]], "born_charges_e": [{"site": "Zn", "mean": 2.0}, {"site": "Te", "mean": -2.0}], "infrared_active_frequencies_cm-1": [181], "permittivity_that_each_adds": [2.48], "other_optical_frequencies_cm-1": [], "highest_polar_longitudinal_frequency_cm-1": 207}, "measured": ["The measured highest zone-centre phonon that isn't an LO mode is 177 cm⁻¹, at room temperature, by inelastic neutron scattering, on a composite of 16 twinned crystals (Vagelatos et al., The Journal of Chemical Physics, 1974).", "The measured static permittivity is 10.1, at 300 K (quoted by Li, Journal of Physical and Chemical Reference Data, 1984).", "The measured electronic permittivity is 7.28, at 300 K, from the refractive index (quoted by Li, Journal of Physical and Chemical Reference Data, 1984).", "The measured refractive index is 2.719, for light of 2,000 nm, at 293 K, by a fit to measured indices (assessed by Li, Journal of Physical and Chemical Reference Data, 1984).", "A measured frequency includes anharmonicity, which a harmonic one leaves out, and a mode that the measurement doesn't see can lie higher.", "A static permittivity can change greatly with temperature where a phonon is soft.", "An index that is measured with visible or near-infrared light lies above its long-wavelength limit, and the more so the nearer the light is to the gap.", "Measured: electronic permittivity 7.3 (zincblende).", "Measured: electronic permittivity 7.3 (cubic, 300 K).", "Measured: electronic permittivity 7.28 (300 K).", "Measured: highest zone-centre phonon 177 cm⁻¹ (zinc blende, single crystal, 300 K, off-resonance Raman).", "Measured: highest zone-centre phonon 176.8 cm⁻¹ (inelastic neutron scattering at room temperature).", "Measured: refractive index 3.01 (cubic, point group -43m, single crystal, at 616 nm).", "Measured: refractive index 3.06 (zincblende, single crystal, at 589 nm, 298 K).", "Measured: refractive index 2.7 (zincblende, 300 K).", "Measured: static permittivity 10.4 (zincblende).", "Measured: static permittivity 10.1 (zincblende, single crystal, clamped).", "Measured: static permittivity 9.9.", "Measured: zone-centre LO phonon 206 cm⁻¹ (ZnS structure, infrared reflectivity oscillator fit).", "Measured: zone-centre LO phonon 208 cm⁻¹ (zincblende).", "Measured: zone-centre LO phonon 210 cm⁻¹ (zincblende, 298 K)."], "structure": {"cell": {"a": 6.082}, "sites": [["Zn", "4a", 0, 0, 0], ["Te", "4c", 0.25, 0.25, 0.25]], "relaxed_in": "r²SCAN+rVV10", "starting_structure": "a measured one from the Crystallography Open Database"}, "ground_state": {"method": "r²SCAN+rVV10", "program": "dft", "energy_above_hull_meV_per_atom": 0, "magnetic_order": "none"}, "notes_on_the_results": {"notes": ["The ions' part of the static permittivity comes from the vibration at 181 cm⁻¹, whose kinetic energy is 66% Zn and 34% Te."]}, "run_times": {"this_property": ["r²SCAN+rVV10 finite-difference Γ-point phonons with their ground state (2 atoms, 7×7×7 k-mesh): 22 s on 4 vCPUs (Intel Xeon).", "r²SCAN DFPT permittivity and Born charges with their ground state (2 atoms, 7×7×7 k-mesh, 8×8×8 k-mesh for the field's response in a reduced basis): 26 s on 4 vCPUs (Intel Xeon).", "Together these used 3.2 vCPU-minutes."]}}